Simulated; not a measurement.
{"formula": "Rb4AmF10", "space_group": "C2/m", "property": "relaxed structure and formation energy", "method": {"name": "r²SCAN", "program": "dft", "known_error": "On compounds of Pa to Cm in our tests, with or without rVV10, it missed over 50 measured formation enthalpies by 0.07 to 0.08 eV per atom and 147 volumes by 2.2% on average."}, "notes": ["DFT took every step of the relaxation. No distortion of lower symmetry was looked for, except any that an order of spins or orbitals brings, so the crystal may be unstable against one.", "The values with spin–orbit coupling rest on a further run, with no atom moved and the spins started along c. All the others leave it out. With Pa to Cm we haven't tested the coupling's effect on the formation energy against measurement, and it can differ much between functionals and between programs.", "The hull is built from a list of measured and predicted phases of these elements, in the same method. Most of those were relaxed by a learned potential and then loosely by DFT, which in a few left the potential's cell as it was.", "In our tests the cohesive energies of Th to Cm missed by up to 1 eV per atom.", "The density takes Am's mass number as 243.", "A label such as Rb1 counts that element's sites, in the structure's order.", "The formation energy is relative to bcc Rb, distorted double hcp Am (antiferromagnetic in r²SCAN, unlike the real metal) and F₂ molecules.", "Nearly all the compounds of Am from which the hull is built are copies of like elements' compounds, so a missing competing phase is likelier than usual.", "A partly filled 5f shell has several states in r²SCAN, and a calculation can end in one that is up to 0.1 eV per atom above the lowest, with another gap and another ranking of the magnetic orders. An order of the 5f electrons can distort a crystal far more here than it really does: in our tests it strained a cubic one by 3.5%. In our tests against measurement, r²SCAN bound trivalent americium too weakly, by about 0.8 eV for each Am atom, and tetravalent by 0.4. So it can make americium divalent where it really isn't.", "The moments on americium are the spins alone, without the orbital moment, which opposes the spin and is usually as large or larger. The real moments on americium, and their order, may be quite different, or they may vanish.", "Americium has no stable isotope, so this crystal is radioactive.", "r²SCAN can choose the wrong magnetic order, or give one to a crystal that really has none."], "caution": "Some of these results are doubtful; see the notes after them.", "values": {"formation_energy_eV_per_atom": -2.881, "energy_above_hull_meV_per_atom": 20, "cohesive_energy_eV_per_atom": 3.82, "band_gap_eV": 1.03, "gap_is_direct": true, "least_direct_gap_eV": 1.03, "density_g_per_cm3": 4.36, "volume_Å3_per_atom": 19.67, "magnetic_order": "ferromagnetic", "kind_of_order_is_decided_in_this_method": false, "net_moment_μB_per_formula_unit": 5.0, "formation_energy_with_spin_orbit_eV_per_atom": -2.923, "band_gap_with_spin_orbit_eV": 0.98, "dimensions_of_bonding": 3, "is_polar": false, "nearest_neighbours_Å": {"F–F": 2.0, "Am–F": 2.18, "Rb–F": 2.73}, "neighbours": {"Rb1": "8 F at 2.73 to 2.85 Å", "Rb2": "8 F at 2.83 to 2.97 Å [distorted RbF₈ cube]", "Am": "8 F (4 at 2.18 and 4 at 2.19 Å) [AmF₈ cube]", "F1": "1 F at 2.00 Å and 4 Rb (2 at 2.73 and 2 at 2.97 Å)", "F2": "1 Am at 2.18 Å and 3 Rb (1 at 2.76, 1 at 2.85 and 1 at 2.87 Å)", "F3": "1 Am at 2.19 Å and 3 Rb (1 at 2.81, 1 at 2.83 and 1 at 2.92 Å)"}, "lowest_mixture_of_other_formulas": [{"formula": "Rb3AmF8", "space_group": "I4/mmm", "share_of_atoms": 0.8, "formation_energy_eV_per_atom": -3.116, "structure_is_by_analogy": true}, {"formula": "RbF2", "space_group": "I4/mmm", "share_of_atoms": 0.2, "formation_energy_eV_per_atom": -2.038, "structure_is_from": "Alexandria"}], "energy_above_that_mixture_meV_per_atom": 20}, "structure": {"cell": {"a": 13.862, "b": 5.976, "c": 9.757, "beta": 133.09}, "sites": [["Rb", "4i", 0.2225, 0, 0.8374], ["Rb", "4i", 0.3907, 0, 0.5902], ["Am", "2a", 0, 0, 0], ["F", "4h", 0, 0.1675, 0.5], ["F", "8j", 0.0735, 0.2087, 0.9054], ["F", "8j", 0.1604, 0.2068, 0.2384]], "relaxed_in": "r²SCAN", "before_relaxation": {"source": "a guess, made by putting other elements into another crystal's structure, with its cell estimated from like compounds, by learned potentials and a fit to DFT's volumes", "space_group": "I4/m", "cell": {"a": 9.76, "c": 6.096}, "sites": [["Rb", "8h", 0.2028, 0.396, 0], ["Am", "2a", 0, 0, 0], ["F", "4d", 0, 0.5, 0.25], ["F", "16i", 0.0816, 0.16, 0.203]]}}, "notes_on_the_results": {"notes": ["Another state ties with parallel spins, which are shown by convention.", "The crystal's relaxation began in space group I4/m with 15 atoms in the primitive cell, and didn't keep that symmetry.", "Another structure of this formula, one built by analogy with a form of Rb₄PuF₁₀, in space group I4/m, lies 20 meV per atom above the crystal.", "The magnetic order is undecided, since the lowest states are too close to rank with confidence.", "The starting structure's symmetry leaves electrons in a partly filled degenerate level, so strains that split it were tried too, and led to this state.", "Spin–orbit coupling, which the search of orders leaves out, splits an f shell's levels by itself, so the real crystal may gain nothing by distorting.", "The band gap is direct, at the zone-boundary point k = (1, 0, −0.5). Both edges of the gap belong to the majority spin. The valence bands are as high at a point near k = (1, 0.27, −0.5), to within 0.01 eV. r²SCAN puts the filled 5f levels of americium too high and the empty ones too low, so the real gap may be much wider than r²SCAN's, as it was by 1.5 to 2 eV in our tests of three dioxides. Here k is in the reciprocal axes of the conventional cell."]}, "run_times": {"relaxation_and_ground_state": ["r²SCAN single point, 9 runs (15 atoms, spin-polarised): from 51 s to 1.7 min (both of those: 45 k-points, light settings) on 4 vCPUs (Intel Xeon), summing to 9.9 min.", "r²SCAN single point, 23 runs (spin-polarised): from 25 s (15 atoms, 32 k-points) to 4.7 min (30 atoms, 48 k-points, light settings) on 16 vCPUs, summing to 33 min.", "r²SCAN relaxation, 4 runs (spin-polarised): from 76 s (15 atoms, 160 k-points, 7 steps) to 23 min (30 atoms, 72 k-points, 13 steps) on 16 vCPUs (Intel Xeon), summing to 42 min.", "r²SCAN single point with band energies, 2 runs (15 atoms, 160 k-points, spin-polarised): 47 s (bands at 39 k-points) and 76 s (bands at 84 k-points) on 16 vCPUs (Intel Xeon).", "r²SCAN single point with band energies (15 atoms, 24 k-points, bands at 16 k-points, spin-polarised): 98 s on 4 vCPUs (Intel Xeon).", "r²SCAN+SOC single point with band energies (15 atoms, 24 k-points, bands at 16 k-points): 91 s on 16 vCPUs (Intel Xeon).", "Together these used 22 vCPU-hours."]}}